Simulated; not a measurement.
{"formula": "KBe2(BO3)F2", "space_group": "R-3c", "property": "band gap", "method": {"name": "HSE06, without phonons or spin–orbit coupling, but for the values that name the coupling", "program": "dft"}, "values": {"band_gap_eV": 8.13, "gap_type": "direct", "valence_top_at": "Γ", "conduction_bottom_at": "Γ", "least_direct_gap_eV": 8.13, "band_gap_with_spin_orbit_eV": 8.12}, "measured": ["Measured on KBe2BO3F2 (R32): optical gap 8.45 eV (UV absorption edge).", "Measured on KBe2BO3F2 (R32): optical gap 8.43 eV (UV absorption edge).", "Measured on KBe2BO3F2 (R32): optical gap 9.7 eV (7 K, lowest)."], "structure": {"cell": {"a": 4.425, "c": 37.071}, "sites": [["K", "6b", 0, 0, 0], ["Be", "12c", 0, 0, 0.0988], ["B", "6a", 0, 0, 0.25], ["O", "18e", 0.3094, 0, 0.25], ["F", "12c", 0, 0, 0.1398]], "relaxed_in": "r²SCAN", "starting_structure": "a measured one from the Crystallography Open Database"}, "ground_state": {"method": "r²SCAN", "program": "dft", "energy_above_hull_meV_per_atom": 0, "band_gap_eV": 6.94, "magnetic_order": "none"}, "notes_on_the_results": {"notes": ["The gap with spin–orbit coupling is HSE06's, less the 0.01 eV that the coupling takes from the gap in r²SCAN on this structure."], "on_the_method": {"known_error": "In our tests on 19 crystals other than halides to which it gave over 6 eV, HSE06 missed the measured gap, mostly an edge of absorption, by 0.65 eV on average, and was usually too narrow."}}, "run_times": {"this_property": ["HSE06 single point with band energies (18 atoms, 49 k-points, bands at 3 k-points): 16 s on 16 vCPUs (AMD EPYC).", "r²SCAN+SOC single point with band energies (18 atoms, 50 k-points, with a search for the band edges over many further k-points): 11 s on 16 vCPUs (AMD EPYC).", "Together these used 7.2 vCPU-minutes.", "Of these, the runs added for a study of the band edges with spin–orbit coupling (methods run: r²SCAN+SOC) used 2.9 vCPU-minutes.", "A calculation may also rest on runs that weren't added for it."]}}